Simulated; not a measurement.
{"formula": "Rb2Au2SeS", "space_group": "Amm2", "property": "effective masses", "method": {"name": "r²SCAN+rVV10 without spin–orbit coupling or phonons, as the bare bands' conductivity masses, averaged over each edge's carriers at 300 K", "program": "The DFT code and BoltzTraP2 26.3.1", "known_error": "In our tests against HSE06 with spin–orbit coupling, r²SCAN's mean masses were 8% off for the electrons of 12 semiconductors and 13% off for the holes of nine, which were mostly too light."}, "notes": ["A carrier's mass is the harmonic mean over directions.", "The distance to the next band is the least at one k-point, among the states within 0.1 eV of the edge.", "Spin–orbit coupling on its heavy atoms can change the masses markedly.", "Coordinates of k are in the reciprocal axes of the conventional cell.", "The remaining notes are on the crystal's structure and ground state.", "The gap in r²SCAN+rVV10 is typically 20 to 30% too narrow, by our tests.", "With spin–orbit coupling a gap in r²SCAN+rVV10 is usually too narrow, so it needn't be nearer the real one than the gap without."], "values": {"electron_mass_mₑ": 0.42, "electron_masses_by_direction_mₑ": {"along a": 0.27, "along c": 0.41, "along b": 1.0}, "electron_density_of_states_mass_mₑ": 0.71, "effective_density_of_conduction_states_at_300_K_per_cm3": 1.5e+19, "conduction_bottom_at": "near k = (0, 0, 0.14)", "distance_to_the_next_conduction_band_eV": 0.12, "hole_mass_mₑ": 1.0, "hole_masses_by_direction_mₑ": {"along a": 0.56, "along b": 1.1, "along c": 3.2}, "hole_density_of_states_mass_mₑ": 1.1, "effective_density_of_valence_states_at_300_K_per_cm3": 3.1e+19, "valence_top_at": "zone-boundary point k = (0, 0, 1)", "distance_to_the_next_valence_band_eV": 0.93}, "structure": {"cell": {"a": 6.601, "b": 6.64, "c": 8.231}, "sites": [["Rb", "2a", 0, 0, 0], ["Rb", "2b", 0.5, 0, 0.2557], ["Au", "4c", 0.2567, 0, 0.6341], ["Se", "2a", 0, 0, 0.4219], ["S", "2b", 0.5, 0, 0.8374]], "relaxed_in": "r²SCAN+rVV10", "starting_structure": "a calculated one from the Open Quantum Materials Database"}, "ground_state": {"method": "r²SCAN+rVV10", "program": "dft", "energy_above_hull_meV_per_atom": 2, "magnetic_order": "none"}, "run_times": {"this_property": ["r²SCAN+rVV10 single point with band energies (6 atoms, 60 k-points, bands at 60 k-points): 26 s on 4 vCPUs (Intel Xeon).", "r²SCAN+rVV10 single point with band energies, 5 runs (6 atoms, 60 k-points): from 5 s (bands at 254 k-points) to 10 s (bands at 260 k-points) on 16 vCPUs (AMD EPYC), summing to 35 s.", "BoltzTraP2, band interpolation and Boltzmann transport (6 atoms, 4 bands, 785 irreducible k-points): 25 s on 4 vCPUs (Intel Xeon).", "Together these used 13 vCPU-minutes."]}}